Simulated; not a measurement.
{"material": "amorphous SiO₂/largely crystalline HfO₂ with an oxide layer of 50% B and 50% V", "family": "dipole layers between amorphous silica and largely crystalline hafnia", "design": {"dopant": "B", "codopant": "V", "share": 50}, "added_cations_1e14_per_cm2": {"B": 3.63, "V": 3.63}, "method": "Learned potentials made this structure. NEP89 quenched the two films, and PET-MAD relaxed them, and then, with every mass set to 25 u, melted the middle of the stack at 5000 K, held it at 3200 K for 4.5 ps, cooled it to 1400 K in 9 ps and then to 100 K, and relaxed it. r²SCAN at 500 eV (PAW, Γ point, dipole correction) then relaxed it for up to 12 steps, towards 0.12 eV/Å. Atoms tagged 0 stayed where the potentials put them, and those tagged 2 moved as one body. The undoped stacks' and crystalline oxides' values were calculated beforehand in the DFT code, with the same PAW files. A threshold shift is the vacuum step of a blank, which is the same stack with a layer of HfO₂, less this stack's.", "check_against_measurements": "This method missed its check: for six elements, differences between mean shifts were 0.32 V off, where 0.25 was allowed and predicting no change gives 0.44. That supports a large change's direction, and not its size. The other quantities are unchecked. No measured shift was compared for B. No measured shift was compared for V.", "limits": "There is no silicon channel, gate metal or fixed charge, and the layer was put at the interface by hand. The potentials have no explicit long-range electrostatics. PET-MAD's energies favour large dipoles more than r²SCAN's do, so it probably exaggerates differences between layers. The slab's free faces can set its gap. The melt's height is fixed by an assumed volume for each oxide, which the added thickness mostly repeats.", "note": "This is one small glass. Its step scatters from glass to glass by 0.6 to 1.2 V, depending on the layer, so only the mean of many is a prediction. A state's shares are as the DFT code divides it among the atoms, and another division would give other shares.", "zero_of_the_shifts": "The blank only adds HfO₂ to HfO₂, which should shift nothing, yet its vacuum step lies 0.26 ± 0.05 V from that of the stack with no layer, for an unknown cause. So the zero of these shifts is unsure by about that much, and those from the blank were mostly more negative than the measured ones. This layer's mean shift is negative from the blank and positive from the stack with no layer, so the calculation doesn't show which way it moves a threshold.", "threshold_shift_of_all_cells_V": {"mean": -0.164, "standard_error": 0.074, "cells": 119, "mean_from_the_stack_with_no_layer": 0.111}, "r2SCAN": {"vacuum_step_hafnia_less_silica_eV": -1.048, "slab_gap_eV": 1.877, "highest_filled_state_shares": {"O": 0.95, "Si": 0.0, "Hf": 0.05, "V": 0.0, "B": 0.0}, "lowest_empty_state_shares": {"O": 0.27, "Si": 0.0, "Hf": 0.03, "V": 0.69, "B": 0.0}, "threshold_shift_V": -0.375, "largest_force_left_eV_per_angstrom": 0.055, "dopants": {"B": {"effective_coordination_number": 2.97, "oxygen_bond_angstrom": 1.374, "share_of_its_oxygens_on_Si": 0.64, "share_of_its_oxygens_on_Hf": 0.18}, "V": {"effective_coordination_number": 4.08, "oxygen_bond_angstrom": 1.75, "share_of_its_oxygens_on_Si": 0.11, "share_of_its_oxygens_on_Hf": 0.84}}, "Si_O_Si_bridges": 42, "oxygens_on_one_Si": 12, "O_O_bonds": 0}, "structure_from_the_learned_potentials": {"cell_angstrom": [10.5, 10.5, 29.0], "elements": "O O Si O O O O O O Si Si O Si Si Si O O O Si O O O Si O O O Si Si O O Si O O O Si O Si O O Si O O O O O Si O Si O Si Si O O Si Si Si O O O O O Si O O O O Si Si O O O O Hf Hf O Hf O O Hf O Hf O O Hf Hf O Hf O Hf O O O O O O Hf O O O O O Hf O Hf O O Hf Hf O O Hf O O O O O O O O O Hf O O O O Hf O O Hf Hf Hf O O Hf O Hf Hf O O O O O Hf O O O O V O O O B V O B O B O O O V O V B O O O O", "tags": "100001000111110101000100000111101001000111011101100111001001000100101010111212121111222121222211111122111121212122212122121122121111222222221122111111111111111111111111", "positions_angstrom": [[5.248, 4.015, 10.044], [2.27, 1.735, 8.256], [4.449, 5.534, 6.058], [8.019, 7.15, 5.066], [8.524, 3.012, 6.29], [0.626, 4.416, 10.264], [5.318, 6.712, 5.317], [0.569, 9.319, 8.506], [6.514, 10.289, 7.556], [2.869, 0.783, 9.419], [1.082, 7.326, 12.233], [6.053, 8.494, 9.754], [2.131, 10.319, 12.095], [10.225, 0.545, 13.788], [6.81, 8.898, 8.373], [9.134, 10.277, 12.839], [5.598, 1.404, 5.693], [8.338, 9.06, 8.979], [6.651, 0.181, 5.958], [6.735, 7.722, 7.263], [9.37, 0.597, 7.709], [6.0, 10.386, 11.506], [8.494, 4.187, 7.403], [1.124, 5.967, 8.181], [9.398, 8.479, 6.756], [2.342, 7.92, 7.034], [1.857, 1.486, 6.668], [9.758, 3.598, 10.048], [4.084, 1.618, 10.055], [10.463, 7.822, 16.532], [8.193, 2.39, 14.277], [7.057, 4.287, 8.103], [3.182, 3.721, 11.602], [2.818, 5.676, 5.964], [5.484, 4.293, 8.448], [9.585, 2.188, 10.92], [4.62, 2.615, 6.191], [8.17, 0.663, 5.521], [8.886, 5.684, 6.986], [6.296, 8.82, 11.34], [8.144, 8.778, 14.432], [4.578, 5.714, 12.4], [1.88, 10.378, 6.436], [2.011, 6.05, 12.666], [1.857, 0.432, 10.624], [1.246, 5.842, 9.792], [4.791, 5.529, 7.653], [3.164, 5.337, 11.736], [9.942, 8.594, 19.581], [1.972, 9.331, 7.669], [1.638, 6.504, 6.715], [8.468, 4.119, 10.982], [3.622, 0.101, 12.569], [4.456, 2.902, 10.983], [9.27, 1.555, 6.386], [6.573, 7.714, 5.644], [0.49, 6.963, 10.743], [0.367, 1.914, 6.109], [4.869, 4.063, 5.458], [7.716, 1.245, 15.333], [4.868, 2.918, 7.792], [9.285, 6.987, 6.104], [3.149, 9.836, 8.661], [5.185, 2.224, 12.269], [9.59, 3.572, 8.431], [6.321, 9.27, 5.171], [5.142, 0.634, 12.67], [9.541, 9.507, 8.012], [1.869, 8.72, 12.115], [3.066, 2.214, 5.871], [2.817, 5.892, 10.229], [0.346, 6.641, 5.713], [4.883, 4.415, 19.879], [8.384, 4.78, 19.785], [10.13, 0.572, 20.272], [3.131, 0.823, 22.397], [7.171, 8.504, 20.016], [8.381, 9.915, 21.918], [3.82, 9.091, 16.914], [6.63, 7.51, 23.932], [8.106, 4.816, 16.463], [4.602, 7.868, 18.51], [10.211, 5.824, 20.234], [8.406, 9.968, 19.538], [10.13, 6.07, 22.408], [3.127, 4.696, 23.882], [8.384, 3.406, 23.505], [2.918, 0.519, 20.289], [4.882, 8.658, 23.503], [2.94, 7.102, 16.795], [1.382, 7.187, 22.116], [4.879, 1.941, 22.112], [4.881, 7.189, 22.114], [3.129, 9.947, 23.865], [4.365, 5.251, 18.078], [10.151, 2.198, 17.892], [8.556, 6.262, 18.248], [2.501, 10.368, 17.969], [9.744, 3.738, 16.778], [5.078, 0.15, 17.004], [10.129, 7.509, 23.931], [3.131, 6.07, 22.408], [2.406, 9.607, 15.6], [1.409, 4.219, 19.86], [5.183, 2.532, 18.58], [6.71, 0.757, 20.136], [6.63, 6.073, 22.406], [3.334, 1.614, 18.765], [10.135, 2.256, 23.925], [1.522, 5.512, 18.325], [8.381, 8.66, 23.503], [1.575, 2.536, 18.512], [8.386, 4.665, 21.926], [1.385, 1.94, 22.106], [1.376, 9.912, 21.918], [8.244, 1.373, 18.331], [6.633, 9.952, 23.875], [1.143, 1.568, 16.171], [4.886, 9.913, 21.919], [10.136, 4.699, 23.883], [1.209, 9.841, 19.711], [3.131, 2.253, 23.932], [6.525, 5.844, 20.057], [1.843, 7.977, 19.074], [4.876, 4.663, 21.926], [4.88, 3.406, 23.507], [7.522, 9.168, 17.562], [6.631, 4.699, 23.876], [0.08, 7.024, 18.535], [6.68, 7.501, 18.485], [6.629, 10.172, 15.805], [3.234, 5.768, 20.248], [8.379, 7.189, 22.114], [10.133, 0.821, 22.399], [6.631, 2.259, 23.928], [1.381, 8.656, 23.503], [6.631, 0.824, 22.4], [3.133, 7.507, 23.934], [10.13, 9.95, 23.874], [8.382, 1.94, 22.112], [5.706, 0.179, 14.098], [3.246, 3.222, 20.103], [1.384, 3.405, 23.504], [1.381, 4.661, 21.923], [5.771, 6.552, 14.204], [9.955, 3.406, 19.559], [0.052, 0.003, 17.86], [9.658, 7.77, 15.014], [9.802, 2.052, 14.173], [8.952, 6.308, 15.223], [7.68, 3.785, 14.881], [5.22, 6.768, 12.962], [6.817, 2.163, 19.129], [1.148, 0.596, 13.092], [5.901, 7.065, 15.453], [7.444, 3.858, 18.147], [8.552, 2.866, 11.611], [10.329, 10.042, 15.102], [6.53, 6.387, 16.466], [6.822, 3.294, 20.411], [3.252, 6.531, 18.328], [5.411, 8.343, 15.749], [1.077, 10.454, 16.364], [8.335, 9.204, 13.068], [5.299, 7.929, 12.255], [7.762, 8.544, 12.024], [7.836, 2.427, 12.671], [0.031, 7.553, 13.5]]}, "structure_after_r2SCAN": {"cell_angstrom": [10.5, 10.5, 29.0], "elements": "O O Si O O O O O O Si Si O Si Si Si O O O Si O O O Si O O O Si Si O O Si O O O Si O Si O O Si O O O O O Si O Si O Si Si O O Si Si Si O O O O O Si O O O O Si Si O O O O Hf Hf O Hf O O Hf O Hf O O Hf Hf O Hf O Hf O O O O O O Hf O O O O O Hf O Hf O O Hf Hf O O Hf O O O O O O O O O Hf O O O O Hf O O Hf Hf Hf O O Hf O Hf Hf O O O O O Hf O O O O V O O O B V O B O B O O O V O V B O O O O", "tags": "100001000111110101000100000111101001000111011101100111001001000100101010111212121111222121222211111122111121212122212122121122121111222222221122111111111111111111111111", "positions_angstrom": [[5.231, 4.067, 10.037], [2.27, 1.735, 8.256], [4.449, 5.534, 6.058], [8.019, 7.15, 5.066], [8.524, 3.012, 6.29], [0.61, 4.509, 10.29], [5.318, 6.712, 5.317], [0.569, 9.319, 8.506], [6.514, 10.289, 7.556], [2.906, 0.798, 9.393], [1.233, 7.467, 12.124], [5.996, 8.481, 9.701], [2.185, 10.397, 12.057], [10.134, 0.642, 13.602], [6.81, 8.898, 8.373], [8.995, 10.422, 12.689], [5.598, 1.404, 5.693], [8.335, 9.059, 8.979], [6.651, 0.181, 5.958], [6.735, 7.722, 7.263], [9.37, 0.597, 7.709], [5.794, 10.413, 11.363], [8.494, 4.187, 7.403], [1.124, 5.967, 8.181], [9.398, 8.479, 6.756], [2.342, 7.92, 7.034], [1.857, 1.486, 6.668], [9.771, 3.667, 10.032], [4.095, 1.667, 10.03], [10.722, 8.036, 16.253], [8.182, 2.555, 14.146], [7.057, 4.287, 8.103], [3.164, 3.744, 11.603], [2.818, 5.676, 5.964], [5.484, 4.293, 8.448], [9.6, 2.277, 10.915], [4.62, 2.615, 6.191], [8.17, 0.663, 5.521], [8.886, 5.684, 6.986], [6.162, 8.858, 11.275], [8.162, 8.889, 14.309], [4.591, 5.707, 12.421], [1.88, 10.378, 6.436], [2.042, 6.141, 12.628], [1.894, 0.485, 10.59], [1.289, 5.892, 9.78], [4.791, 5.529, 7.653], [3.183, 5.362, 11.735], [10.504, 8.797, 19.293], [1.972, 9.331, 7.669], [1.638, 6.504, 6.715], [8.438, 4.192, 10.885], [3.574, 0.346, 12.681], [4.443, 2.952, 10.96], [9.27, 1.555, 6.386], [6.573, 7.714, 5.644], [0.594, 7.09, 10.664], [0.367, 1.914, 6.109], [4.869, 4.063, 5.458], [7.661, 1.496, 15.244], [4.868, 2.918, 7.792], [9.285, 6.987, 6.104], [3.149, 9.836, 8.661], [5.227, 2.31, 12.218], [9.59, 3.572, 8.431], [6.321, 9.27, 5.171], [5.138, 0.727, 12.607], [9.541, 9.507, 8.012], [2.142, 8.78, 11.997], [3.066, 2.214, 5.871], [2.86, 5.892, 10.211], [0.346, 6.641, 5.713], [5.42, 4.524, 19.499], [8.91, 5.009, 19.414], [10.658, 0.847, 19.865], [3.67, 1.064, 21.982], [7.723, 8.73, 19.675], [8.919, 10.156, 21.503], [3.856, 9.145, 16.825], [7.168, 7.751, 23.516], [8.442, 5.073, 16.152], [5.012, 7.886, 18.224], [10.732, 6.055, 19.846], [8.924, 10.188, 19.114], [10.669, 6.312, 21.993], [3.665, 4.938, 23.467], [8.923, 3.647, 23.09], [3.461, 0.709, 19.834], [5.421, 8.899, 23.087], [3.482, 7.086, 16.346], [1.921, 7.428, 21.701], [5.418, 2.183, 21.696], [5.42, 7.43, 21.698], [3.667, 10.188, 23.45], [4.878, 5.222, 17.626], [10.637, 2.481, 17.449], [9.033, 6.504, 17.906], [2.654, 10.736, 17.555], [10.109, 4.018, 16.394], [5.133, 0.307, 16.949], [10.668, 7.75, 23.516], [3.67, 6.311, 21.993], [2.499, 9.583, 15.384], [1.946, 4.398, 19.453], [5.729, 2.664, 18.202], [7.28, 0.956, 19.768], [7.168, 6.314, 21.99], [3.838, 1.766, 18.264], [10.673, 2.498, 23.51], [2.007, 5.738, 17.953], [8.92, 8.902, 23.088], [2.08, 2.813, 18.022], [8.924, 4.906, 21.51], [1.924, 2.182, 21.691], [1.915, 10.154, 21.503], [8.737, 1.666, 17.942], [7.172, 10.194, 23.459], [1.332, 1.68, 15.732], [5.425, 10.155, 21.504], [10.674, 4.94, 23.467], [1.678, 10.11, 19.351], [3.669, 2.494, 23.516], [7.019, 6.063, 19.692], [2.378, 8.36, 18.337], [5.415, 4.904, 21.511], [5.419, 3.647, 23.091], [7.853, 9.432, 17.259], [7.17, 4.941, 23.461], [0.562, 7.261, 18.17], [7.098, 7.689, 18.225], [6.709, 10.341, 15.717], [3.747, 5.93, 19.805], [8.918, 7.431, 21.699], [10.671, 1.063, 21.983], [7.169, 2.5, 23.512], [1.92, 8.898, 23.088], [7.169, 1.065, 21.984], [3.672, 7.748, 23.519], [10.669, 10.192, 23.458], [8.921, 2.182, 21.696], [5.831, 0.245, 13.952], [3.769, 3.379, 19.667], [1.922, 3.646, 23.089], [1.92, 4.902, 21.508], [5.852, 6.687, 14.109], [10.467, 3.651, 19.15], [0.231, 0.172, 17.507], [9.805, 8.046, 14.795], [9.773, 2.153, 14.02], [9.236, 6.511, 14.885], [7.8, 4.011, 14.681], [5.21, 6.816, 12.913], [7.347, 2.382, 18.776], [1.062, 0.588, 12.944], [6.101, 7.293, 15.295], [7.857, 4.122, 17.846], [8.522, 2.952, 11.534], [10.297, 10.164, 14.924], [6.904, 6.682, 16.233], [7.318, 3.506, 20.083], [3.801, 6.499, 17.879], [5.561, 8.541, 15.617], [1.222, 10.572, 16.037], [8.235, 9.327, 12.96], [5.165, 7.953, 12.161], [7.625, 8.648, 11.959], [7.773, 2.52, 12.564], [0.142, 7.899, 13.273]]}, "run_times": ["melt and quench of 2 cells with the learned potential PET-MAD, 64 runs (168 atoms): 3,073 to 8,856 s each on 4 vCPUs (AMD EPYC, Intel Xeon).", "r²SCAN relaxation, 128 runs (168 atoms): 133 to 904 s each on 16 vCPUs (AMD EPYC, Intel Xeon).", "HSE06 single point, 4 runs (168 atoms): 426 to 1,150 s each on 16 vCPUs (AMD EPYC, Intel Xeon)."]}